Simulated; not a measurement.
{"formula": "Ba2Nd2Cu2Ti2O11", "space_group": "P4/mmm", "property": "surface energy and band edges", "of": {"face": "(0 0 1)", "terminations": ["Cu, with 2 O at 0.16 Å beneath it as cut", "Ba, with O at 0.37 Å beneath it as cut"]}, "method": {"name": "r²SCAN on a slab", "program": "our DFT code"}, "notes": ["The cut breaks 26.2 Ba–O (2.91 Å) and 6.6 Cu–O (2.37 Å) bonds per nm², for the two new faces together.", "The slab's two sides differ, so its energy and stress are their means, and any pair of numbers is in the order of the terminations.", "The slab is bare and stoichiometric. A learned potential (PET-OMat) chose its cut.", "The remaining notes are on the crystal's structure and ground state.", "Nd is calculated as trivalent, with its 4f electrons held in the core, so their moment and levels are left out. Its PAW file is pslibrary's, regenerated with an added f projector that was set by agreement with VASP.", "r²SCAN can choose the wrong magnetic order, or give one to a crystal that really has none."], "caution": "Some of these results are doubtful; see the notes after them.", "values": {"mean_surface_energy_J_per_m2": null, "ionisation_energy_eV": null, "electron_affinity_eV": null}, "structure": {"cell": {"a": 3.907, "c": 15.822}, "sites": [["Ba", "2g", 0, 0, 0.2665], ["Nd", "1a", 0, 0, 0], ["Nd", "1b", 0, 0, 0.5], ["Cu", "2h", 0.5, 0.5, 0.3929], ["Ti", "2h", 0.5, 0.5, 0.1265], ["O", "1c", 0.5, 0.5, 0], ["O", "2h", 0.5, 0.5, 0.243], ["O", "4i", 0, 0.5, 0.1134], ["O", "4i", 0, 0.5, 0.4032]], "relaxed_in": "r²SCAN", "starting_structure": "a measured one from the Crystallography Open Database", "slab": {"atoms": 76, "thickness_A": 31.6, "surface_cell": {"a": 5.53, "b": 5.53, "gamma": 90.0}}}, "ground_state": {"method": "r²SCAN", "program": "our DFT code", "energy_above_hull_meV_per_atom": 0, "magnetic_order_without_4f_moments": "antiferromagnetic"}, "notes_on_the_results": {"notes": ["Those differ slightly, which adds to the error of any difference between the runs, and can by itself fail a check.", "As cut, the slab seems to have an electric field inside, from a polar cut or from charge that passes between its sides, and it wasn't relaxed. Another termination of this face needn't have one. Such a field tilts a slab's levels, and makes its energy depend on its thickness. So its figures are unreliable, and none is given as a value.", "The remaining notes are on the crystal's structure and ground state.", "Without a U, the gap in r²SCAN of a compound with moments on an open d shell can be several times too narrow."], "on_the_method": {"known_error": "None applies, since it gives no value."}}, "run_times": {"this_property": ["The learned potential PET-OMat, first guess at the structure, which DFT may not use (38 atoms): 8 s on 4 vCPUs (Intel Xeon).", "The learned potential PET-OMat, screening and relaxations of candidate slabs, 8 runs: from 8 s (at most 96 atoms) to 9.1 min (at most 200 atoms, 8 faces) on 16 vCPUs, summing to 24 min.", "Our DFT code, r²SCAN relaxation in a fixed cell, 6 runs (spin-polarised, cell with vacuum): from 2.8 min (114 atoms, 6 k-points, 7 steps) to 9.3 min (114 atoms, 21 k-points, 8 steps) on 16 vCPUs, summing to 34 min.", "Our DFT code, r²SCAN single point, 16 runs (spin-polarised): from 35 s (38 atoms, 108 k-points) to 62 min (190 atoms, 8 k-points, cell with vacuum) on 16 vCPUs, summing to 2.3 h.", "Our DFT code, r²SCAN single point, 2 runs (190 atoms, 28 k-points, spin-polarised, cell with vacuum): 58 to 60 min each on 32 vCPUs (Intel Xeon).", "Our DFT code, HSE06 single point with band energies (38 atoms, 16 k-points, bands at 3 k-points, spin-polarised): 7.2 min on 32 vCPUs (AMD EPYC).", "Our DFT code, r²SCAN single point with band energies (38 atoms, 16 k-points, bands at 1 k-point, spin-polarised): 34 s on 4 vCPUs (AMD EPYC).", "Our DFT code, r²SCAN single point with band energies, 2 runs (spin-polarised): 18 s (38 atoms, 36 k-points, bands at 1 k-point) and 25 min (190 atoms, 8 k-points, bands at 17 k-points, cell with vacuum) on 16 vCPUs.", "Our DFT code, HSE06 single point, unfinished (76 atoms, 8 k-points, spin-polarised, cell with vacuum): 5.0 h on 32 vCPUs (Intel Xeon).", "Our DFT code, r²SCAN single point (190 atoms, 8 k-points, spin-polarised, cell with vacuum): 46 min on 32 vCPUs (AMD EPYC).", "Our DFT code, r²SCAN single point, with its SCF unconverged, 2 runs (190 atoms, 28 k-points, spin-polarised, cell with vacuum): 4.4 to 7.9 h each on 32 vCPUs (Intel Xeon).", "Our DFT code, r²SCAN single point, out of memory (190 atoms, 28 k-points, spin-polarised, cell with vacuum): 3 s on 32 vCPUs (Intel Xeon).", "Our DFT code, HSE06 single point, with its SCF unconverged, 2 runs (114 atoms, 3 k-points, spin-polarised, cell with vacuum): 46 to 65 min each on 32 vCPUs (Intel Xeon).", "Together these used 761 vCPU-hours.", "These runs were for 6 cuts of its faces together."]}}